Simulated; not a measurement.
{"formula": "Mg2SnO4", "space_group": "Imma", "property": "point defect", "of": {"defect": "O vacancy", "site": ["O", "8h", 0, 0.0181, 0.2357]}, "method": {"name": "DD-RSH-CAM supercell at one k-point, with the atoms held where r²SCAN left them after a search in PBEsol, and corrected for its size", "program": "VASP 6.6.1, with our DFT code for the band gap and the permittivities, and pydefect 0.10.1 for the correction", "known_error": "Seven anion vacancies' levels were 0.2 eV from measured ones on average."}, "notes": ["VASP then ran DD-RSH-CAM on three of the defect's structures and on the perfect cell, with the atoms held. Those are the states that were stable in r²SCAN or might become so, and the hybrid hasn't tested any other charge. The valence-band top is the perfect cell's highest level, moved by r²SCAN's step from its k-point to the true top, and the gap of 6.2 eV is DD-RSH-CAM's by our DFT code. These values leave out spin–orbit coupling, which hardly changes the ground state's gap. DD-RSH-CAM's share of exact exchange falls from 100% at short range to 31% at long range, which is the inverse of the crystal's electronic permittivity, and is half way between at 0.3 Å.", "In our tests on nine oxides of Zn, Cd or main-group metals, DD-RSH-CAM's gap was always wider than the measured one, by 0.7 eV on average. So this gap may be too wide, and levels may lie nearer one edge or both than is given.", "The remaining notes are on the crystal's structure and ground state.", "The gap in r²SCAN is typically 20 to 30% too narrow, by our tests."], "caution": "Some of these results are doubtful; see the notes after them.", "structure": {"cell": {"a": 6.046, "b": 6.216, "c": 8.596}, "sites": [["Mg", "4c", 0.25, 0.25, 0.25], ["Mg", "4e", 0, 0.25, 0.6371], ["Sn", "4a", 0, 0, 0], ["O", "8h", 0, 0.0181, 0.2357], ["O", "8i", 0.2334, 0.25, 0.0037]], "relaxed_in": "r²SCAN", "starting_structure": "a calculated one from the Materials Project"}, "values": {"host_band_gap_eV": 6.22, "stable_charges": [2, 1, 0], "further_charges_may_be_stable": true, "transition_levels": [{"charges": "+2/+1", "above_valence_band_eV": 3.82, "below_conduction_band_eV": 2.4}, {"charges": "+1/0", "above_valence_band_eV": 4.08, "below_conduction_band_eV": 2.13}]}, "ground_state": {"method": "r²SCAN", "program": "our DFT code", "energy_above_hull_meV_per_atom": 10, "magnetic_order": "none"}, "notes_on_the_results": {"notes": ["Charges from +2 to 0 were calculated, in a supercell of 84 atoms whose images lie 10.5 Å apart. There, at one mean-value k-point, away from Γ, VASP relaxed seven defect structures with PBEsol, and then, with r²SCAN, the best at each charge that the defect held. A relaxation stops, often at its first step in the second functional, once it is predicted to gain under 4 meV more in the first or 8 meV in the second, and that gain is counted. One that runs out of steps may have up to 50 meV left. The size correction (after Kumagai and Oba) uses a static permittivity of 7.5 to 8.8 by axis. Of two sites it is on the one that is lowest at a charge of +2, by 0.54 eV in PBEsol. Its other charges were started only there, and on another site its levels may differ.", "As the Fermi level rises through the gap, the defect's charge goes from +2 to +1, then 0. (+2/+1) lies 3.82 eV above the valence-band top and 2.40 eV below the conduction-band bottom. (+1/0) lies 4.08 eV above the valence-band top and 2.13 eV below the conduction-band bottom. No negative state was found to be stable in the gap.", "Counting from the valence-band top, the study from r²SCAN's energies, in HSE06's gap of 4.5 eV, has (+2/+1) at 2.45 eV; (+1/0) at 2.82 eV. That puts (+2/+1) 2.02 eV and (+1/0) 1.66 eV below HSE06's conduction-band bottom.", "At a charge of +2, its 3 nearest Mg (at first 1.99 to 2.09 Å away) move by 0.2 to 0.7 Å outwards, and its nearest Sn (at first 2.03 Å away) moves about 0.25 Å outwards. At a charge of +1, with one unpaired electron and 35% of the atoms' spin on one Sn, its 3 nearest Mg (at first 1.99 to 2.09 Å away) move about 0.25 Å outwards, and its nearest Sn (at first 2.03 Å away) moves by under 0.05 Å on average. At a charge of 0, its 3 nearest Mg (at first 1.99 to 2.09 Å away) move about 0.15 Å outwards, and its nearest Sn (at first 2.03 Å away) moves about 0.25 Å inwards.", "At a charge of +2, DD-RSH-CAM leaves a force of 0.9 eV/Å, net of any in the perfect cell, on an atom, so that state might gain up to some tenths of an eV by relaxing.", "No run was made at a negative charge, since the search stops where PBEsol shows no level of the defect's own for more electrons, so such a state isn't ruled out.", "The remaining notes are on the crystal's structure and ground state.", "The crystal lies 10 meV per atom above another structure of this formula, one from Alexandria in space group P4_122."]}, "run_times": {"this_property": ["Our DFT code, r²SCAN DFPT permittivity and Born charges with their ground state (14 atoms, 4×4×4 k-mesh, further k-points of its own for the field's response): 10 s on 16 vCPUs (AMD EPYC).", "Our DFT code, RPA@r²SCAN dielectric matrix at one q-point with its ground state (14 atoms, 4 k-points, 674 empty bands, 150 eV screening cutoff): 13 s on 16 vCPUs (Intel Xeon).", "Our DFT code, DD-RSH-CAM single point (14 atoms, 3×3×3 k-mesh): 22 s on 16 vCPUs (AMD EPYC).", "Our DFT code, DD-RSH-CAM's screened stand-in single point with band energies (14 atoms, 3×3×3 k-mesh, bands at 1 k-point): 21 s on 16 vCPUs (Intel Xeon).", "Our DFT code, r²SCAN single point (14 atoms, 4×4×4 k-mesh): 9 s on 4 vCPUs (AMD EPYC).", "Our DFT code, HSE06 single point with band energies (14 atoms, 3×3×3 k-mesh, bands at 1 k-point): 14 s on 16 vCPUs (AMD EPYC).", "Our DFT code, r²SCAN single point with band energies (14 atoms, 5×5×5 k-mesh, bands at 4 k-points): 11 s on 4 vCPUs (AMD EPYC).", "Our DFT code, r²SCAN DFPT Γ-point phonons, permittivity and Born charges with their ground state (14 atoms, 4×4×4 k-mesh, further k-points of its own for the field's response): 23 s on 16 vCPUs (AMD EPYC).", "pydefect, finite-size charge corrections, 9 runs: 2 to 4 s each on 4 vCPUs (AMD EPYC), summing to 25 s.", "Its runs, timed or not, include those on the perfect crystal, and the semilocal search for the defect's structures."]}}